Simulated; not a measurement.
{"formula": "YRh6P4", "space_group": "P-6", "property": "relaxed structure and formation energy", "method": {"name": "r²SCAN", "program": "dft", "known_error": "On compounds other than oxides and halides in our tests, it missed measured formation enthalpies by 0.06 eV per atom and volumes by 1.6% on average. Its competing phases and elements may have used any of our builds. Put on one zero, their energies agreed within 0.13 meV per atom in nine of ten, but about one magnetic run in fifty ended in another state."}, "notes": ["A learned potential took the relaxation's first steps, and DFT finished it. No distortion of lower symmetry was looked for, except any that an order of spins or orbitals brings, so the crystal may be unstable against one.", "The hull is built from a list of measured and predicted phases of these elements, in the same method. Most of those were relaxed by a learned potential and then loosely by DFT, which in a few left the potential's cell as it was.", "In our tests the cohesive energies of 22 transition metals missed by 0.4 eV per atom on average, and a compound carries its elements' errors in proportion.", "The states at the Fermi level are averaged over about 0.1 eV.", "A label such as Rh1 counts that element's sites, in the structure's order.", "The formation energy is relative to hcp Y (ferromagnetic in r²SCAN, unlike the real metal; the moments lower that metal by about 40 meV per Y atom), fcc Rh and black P (measured enthalpies usually start from red P or else from white P, which lies higher)."], "structure": {"cell": {"a": 6.959, "c": 3.755}, "sites": [["Y", "1a", 0, 0, 0], ["Rh", "3j", 0.4966, 0.0649, 0], ["Rh", "3k", 0.1765, 0.7818, 0.5], ["P", "1c", "1/3", "2/3", 0], ["P", "3k", 0.3709, 0.1726, 0.5]], "relaxed_in": "r²SCAN", "before_relaxation": {"source": "a calculated one, made by putting other elements into a structure from the Materials Project or the Crystallography Open Database and relaxing it with the learned potential PET-OMat", "space_group": "P-6", "cell": {"a": 7.004, "c": 3.736}, "sites": [["Y", "1a", 0, 0, 0], ["Rh", "3j", 0.5111, 0.0662, 0], ["Rh", "3k", 0.1846, 0.7903, 0.5], ["P", "1c", "1/3", "2/3", 0], ["P", "3k", 0.3756, 0.1804, 0.5]]}}, "values": {"formation_energy_eV_per_atom": -0.985, "energy_above_hull_meV_per_atom": 47, "cohesive_energy_eV_per_atom": 5.56, "band_gap_eV": 0.0, "states_at_fermi_level_per_eV_per_atom": 0.39, "unenhanced_sommerfeld_coefficient_mJ_per_K2_per_mol_of_atoms": 0.92, "density_g_per_cm3": 8.76, "volume_Å3_per_atom": 14.31, "magnetic_order": "none", "dimensions_of_bonding": 3, "is_polar": false, "nearest_neighbours_Å": {"Rh–P": 2.27, "Y–P": 2.92}, "neighbours": {"Y": "6 P at 2.92 Å and 9 Rh (6 at 3.03 and 3 at 3.25 Å) [YP₆ trigonal prism]", "Rh1": "5 P (2 at 2.35, 1 at 2.41 and 2 at 2.75 Å), 6 Rh (2 at 2.82, 2 at 2.83 and 2 at 2.86 Å) and 1 Y at 3.25 Å", "Rh2": "4 P (1 at 2.27, 1 at 2.35 and 2 at 2.50 Å), 6 Rh (2 at 2.82, 2 at 2.85 and 2 at 2.86 Å) and 2 Y at 3.03 Å [RhP₄ tetrahedron, angles 98 to 116°]", "P1": "9 Rh (3 at 2.41 and 6 at 2.50 Å)", "P2": "6 Rh (1 at 2.27, 3 at 2.35 and 2 at 2.75 Å) and 2 Y at 2.92 Å"}, "shortest_distances_of_other_pairs_Å": {"Y–Y": 3.75}, "lowest_mixture_of_other_formulas": [{"formula": "Rh2P", "space_group": "Fm-3m", "share_of_atoms": 0.818, "formation_energy_eV_per_atom": -0.844, "structure_is_from": "the Materials Project"}, {"formula": "YP", "space_group": "Fm-3m", "share_of_atoms": 0.182, "formation_energy_eV_per_atom": -1.872, "structure_is_from": "the Materials Project"}], "energy_above_that_mixture_meV_per_atom": 47}, "notes_on_the_results": {"notes": ["Through its 6 P, Y shares faces with 2 Y, edges with 12 Rh, and corners with 12 Rh. Through its 5 P, Rh1 shares edges with 2 Y and 8 Rh, and corners with 4 Y and 12 Rh (Rh–P–Rh 120 to 136°). Through its 4 P, Rh2 shares edges with 2 Y and 6 Rh, and corners with 14 Rh (Rh–P–Rh 98 to 142°).", "Another structure of this formula, one built by analogy in space group P-6m2, lies 8 meV per atom above the crystal.", "No lower state came from starting with parallel spins."]}, "run_times": {"relaxation_and_ground_state": ["The learned potential PET-MAD, first guess at the structure, which DFT may not use (11 atoms): 16 s on 4 vCPUs (AMD EPYC).", "r²SCAN single point, 5 runs (11 atoms): from 10 s (250 k-points, light settings) to 19 s (637 k-points) on 4 vCPUs (AMD EPYC), summing to 72 s.", "r²SCAN relaxation (11 atoms, 270 k-points, 6 steps): 13 s on 16 vCPUs (AMD EPYC).", "r²SCAN single point with band energies (11 atoms, 396 k-points, bands at 192 k-points): 14 s on 16 vCPUs (AMD EPYC).", "Together these used 13 vCPU-minutes."]}}